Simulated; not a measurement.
{"formula": "AgIn3P2Te2", "space_group": "P-4m2", "property": "band gap under pressure", "method": {"name": "r²SCAN+rVV10, from cells of slightly less and more volume with the shape and atoms relaxed, at 0 K", "program": "dft", "known_error": "In our tests of r²SCAN on nine mostly stiff crystals without moments, the gap's dE/d ln V was on average 1.0 eV from the measured one and its dE/dP 7 meV per GPa, though a soft crystal's error per GPa can be many times that."}, "notes": ["The remaining notes are on the crystal's structure and ground state.", "The ground state's two gaps alone don't show whether spin–orbit coupling has inverted the bands.", "r²SCAN+rVV10 puts Cu's and Ag's filled d levels too high, so such a compound's gap is typically 0.6 to 1.1 eV too narrow, and can close.", "With spin–orbit coupling a gap in r²SCAN+rVV10 is usually too narrow, unless the bands are inverted, so it needn't be nearer the real one than the gap without."], "caution": "Some of these results are doubtful; see the notes after them.", "structure": {"cell": {"a": 4.301, "c": 12.629}, "sites": [["Ag", "1a", 0, 0, 0], ["In", "1d", 0, 0, 0.5], ["In", "2f", 0.5, 0.5, 0.2755], ["P", "2g", 0, 0.5, 0.3877], ["Te", "2g", 0, 0.5, 0.8642]], "relaxed_in": "r²SCAN+rVV10", "starting_structure": "a calculated one, made by putting other elements into a structure from the Materials Project or the Crystallography Open Database and relaxing it with the learned potential PET-OMat"}, "values": {"gap_slope_with_pressure_meV_per_GPa": 62.2, "gap_slope_with_log_volume_eV": -3.49, "least_direct_gap_slope_with_log_volume_eV": -3.49, "hydrostatic_bulk_modulus_GPa": 56.2}, "ground_state": {"method": "r²SCAN+rVV10", "program": "dft", "energy_above_hull_meV_per_atom": 25, "band_gap_eV": 0.33, "band_gap_with_spin_orbit_eV": 0.21, "magnetic_order": "none"}, "notes_on_the_results": {"notes": ["With 1% less and more volume (steps of 0.01 in ln V), and the shape and atoms relaxed, the pressure changes by +0.58 and −0.55 GPa, which is a bulk modulus of 56.2 GPa. Each 1% of volume changes a by 0.34% and c by 0.31%.", "The r²SCAN+rVV10 gap changes by +35 meV when squeezed and by −35 meV when stretched, so dE/d ln V is −3.49 eV and dE/dP is 62.2 meV per GPa.", "The gap stays direct, so the least direct gap has nearly the same slope.", "Spin–orbit coupling may invert the bands, and these values, which leave it out, could then be far off."]}, "run_times": {"this_property": ["r²SCAN+rVV10 relaxation in a fixed cell, 5 runs (8 atoms, 144 k-points): from 8 s (1 step) to 15 s (4 steps) on 16 vCPUs (AMD EPYC), summing to 53 s.", "r²SCAN+rVV10 single point with band energies, 3 runs (8 atoms, 100 k-points, bands at 30 k-points): 15 to 18 s each on 4 vCPUs (AMD EPYC), summing to 50 s.", "Together these used 17 vCPU-minutes."]}}